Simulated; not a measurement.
{"formula": "Cr6GaAs", "space_group": "R-3", "property": "orbital make-up of the electronic states", "method": {"name": "r²SCAN, with Löwdin's projections of the states", "program": "our DFT code", "known_error": "In our tests on 61 crystals, our DFT code and VASP agreed within 0.05 eV on a centre and 1 point on a share nine times in ten, but another choice of orbitals often changes a share by 10 to 60% of itself, and typically moves a centre by 0.1 eV, or by 0.3 for an early metal's d and 0.7 for a metal's p."}, "notes": ["Our DFT code projects the states on free atoms' orbitals, made orthogonal by Löwdin's method, and our own script averages over energy, so counts and shares are approximate.", "A shell's centre is the mean energy of the middle 80% of its filled states, over all its element's atoms, and its marks are the means around their 10% and 90% points. Its count includes its share of the bonds, so a formally empty shell has one too.", "Energies are from the Fermi level, and states are counted down to −17 eV. A shell may have gaps between its marks, so its centre is a mean and needn't be a level. Weight in a distant band can pull a mark far out, and the centre too.", "Densities of states are of both spins, and are converged to about 5%, except beside narrow peaks and in dips. Those at the Fermi level are averaged over about 0.1 eV, so beside a steep edge they take in its tail.", "The rest of the states lies in shells that aren't named, such as most elements' outer s, or in no orbital, as between the atoms. Most metals' empty p shells aren't projected on, so their neighbours' counts and shares take in part of that weight.", "The remaining notes are on the crystal's structure and ground state.", "r²SCAN puts the magnetic metals Cr, Fe and Co too low in energy beside many of their compounds, so one that has been made can seem unstable, most of all where that element is among its competing phases.", "r²SCAN can give a metal moments that are too large, or that the real one lacks, and can choose the wrong order.", "r²SCAN's large moments on Cr made several metals' volumes over 5% too large in our tests."], "structure": {"cell": {"a": 6.922, "c": 8.409}, "sites": [["Cr", "18f", 0.0008, 0.274, 0.7517], ["Ga", "3a", 0, 0, 0], ["As", "3b", 0, 0, 0.5]], "relaxed_in": "r²SCAN", "starting_structure": "a calculated one, made by putting other elements into a structure from the Materials Project or the Crystallography Open Database and relaxing it with the learned potential PET-OMat"}, "values": {"filled_shells": {"Cr 3d": {"electrons_per_atom": 5.0, "centre_eV": -2.53, "lower_mark_eV": -4.5, "upper_mark_eV": -1.1}, "Ga 4s": {"electrons_per_atom": 1.2, "centre_eV": -7.78, "lower_mark_eV": -8.7, "upper_mark_eV": -3.7}, "Ga 4p": {"electrons_per_atom": 2.8, "centre_eV": -3.39, "lower_mark_eV": -5.9, "upper_mark_eV": -1.1}, "As 4s": {"electrons_per_atom": 1.6, "centre_eV": -12.5, "lower_mark_eV": -13.0, "upper_mark_eV": -5.9}, "As 4p": {"electrons_per_atom": 3.9, "centre_eV": -4.93, "lower_mark_eV": -6.3, "upper_mark_eV": -1.5}}, "states_at_the_fermi_level_per_eV_per_atom": 0.21, "mean_states_per_eV_per_atom_in_ranges_from_the_fermi_level": {"−1.5 to 0 eV": 0.55, "−0.3 to 0 eV": 0.2, "0 to 0.3 eV": 0.71, "0 to 1.5 eV": 0.92}, "shares_at_the_fermi_level_percent": {"Cr 3d": 72, "Ga 4p": 10, "As 4p": 6, "Ga 4s": 2, "As 4s": 1, "the rest": 9}, "states_at_the_fermi_level_per_eV_per_atom_of_its_element": {"Cr 3d": 0.2, "Ga 4s": 0.029, "Ga 4p": 0.16, "As 4s": 0.023, "As 4p": 0.095}}, "ground_state": {"method": "r²SCAN", "program": "our DFT code", "energy_above_hull_meV_per_atom": 165, "magnetic_order": "antiferromagnetic"}, "notes_on_the_results": {"notes": ["Within 1.5 eV of the Fermi level the density of states, per eV and atom and averaged over about 0.1 eV, is highest (1.28) at the upper end of that range. Within 1.5 eV of the Fermi level it is lowest (0.15) at −0.10 eV.", "The remaining notes are on the crystal's structure and ground state.", "The crystal's relaxation began in space group Pm-3 with 8 atoms in the primitive cell, and didn't keep that symmetry."]}, "run_times": {"this_property": ["Our DFT code, r²SCAN single point with density of states (8 atoms, 7×7×7 k-mesh, 14×14×14 k-mesh for the density of states, spin-polarised): 61 s on 16 vCPUs (AMD EPYC)."]}}